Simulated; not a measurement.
{"formula": "MgMoO4", "space_group": "P2/c", "property": "relaxed structure and ground state", "method": {"name": "revPBE+D3", "program": "dft", "in_general": "The crystal is relaxed with density functional theory in a plane-wave PAW code, using revPBE+D3, with spin. That is revPBE, a GGA functional, with the D3(BJ) correction for dispersion forces. DFT starts from a learned potential's guess (PET-MAD or PET-OMat) where that lies near the starting structure, and from the starting structure too where the guess goes far. A few collinear magnetic orders are tried wherever a moment survives, and the relaxation keeps the starting symmetry unless such an order lowers it. All this is at 0 K, for perfectly ordered crystals, without zero-point energy, spin–orbit coupling or a Hubbard U.", "caveats": ["This is the dense wolframite form. The usual form is in C2/m, and is calculated apart."]}, "values": {"volume_Å3_per_atom": 10.99, "density_g_per_cm3": 4.64, "formation_energy_eV_per_atom": -2.202, "band_gap_eV": 2.53, "least_direct_gap_eV": 2.57, "magnetic_order": "none"}, "structure": {"cell": {"a": 4.701, "b": 5.724, "c": 4.902, "beta": 90}, "sites": [["Mg", "2e", 0, 0.1788, 0.25], ["Mo", "2f", 0.5, 0.6893, 0.25], ["O", "4g", 0.2443, 0.1208, 0.5973], ["O", "4g", 0.2819, 0.3941, 0.0584]], "relaxed_in": "revPBE+D3", "starting_structure": "a calculated one from the Materials Cloud three-dimensional crystals database, as copied in the data set Massive Atomic Diversity", "before_relaxation": {"space_group": "P2/c", "cell": {"a": 4.697, "b": 5.69, "c": 4.884, "beta": 90.06}, "sites": [["Mg", "2e", 0, 0.1768, 0.25], ["Mo", "2f", 0.5, 0.6878, 0.25], ["O", "4g", 0.2428, 0.1214, 0.599], ["O", "4g", 0.2844, 0.3942, 0.0609]]}}, "notes_on_the_results": {"notes": ["Relaxed MgMoO₄: space group P2/c, 12 atoms in the primitive cell, 10.99 Å³ per atom, 4.64 g/cm³", "Neighbours: Mg has 6 O (2 at 2.04, 2 at 2.08 and 2 at 2.20 Å) [MgO₆ octahedron, angles 77 to 106°]. Mo has 6 O (2 at 1.79, 2 at 1.89 and 2 at 2.19 Å) [MoO₆ octahedron, uneven bonds, angles 73 to 105°]. O1 has 1 Mo at 1.79 Å and 2 Mg at 2.08 and 2.20 Å. O2 has 2 Mo at 1.89 and 2.19 Å and 1 Mg at 2.04 Å. The shortest Mg–Mg distance is 3.19 Å, Mo–Mo 3.27 Å and Mg–Mo 3.48 Å.", "Formation energy: −2.202 eV per atom, from hcp Mg (space group P6_3/mmc), bcc Mo (space group Im-3m) and O₂ molecules.", "Magnetism: no moments survive from a start with parallel spins.", "Band gap (revPBE+D3): 2.53 eV, indirect, from the zone-boundary point k = (0.5, 0, 0) to the zone-boundary point k = (0, 0.5, 0). The least direct gap is 2.57 eV, at the zone-boundary point k = (0, 0.5, 0). Here k is in the reciprocal axes of the conventional cell."]}, "run_times": {"this_calculation": ["revPBE+D3 single point, 2 runs (12 atoms): 16 s (72 k-points, spin-polarised) and 20 s (300 k-points) on 4 vCPUs (Intel Xeon).", "revPBE+D3 relaxation (12 atoms, 72 k-points, 7 steps): 21 s on 4 vCPUs (Intel Xeon).", "revPBE+D3 single point with band energies, 3 runs (12 atoms, 72 k-points): from 8 s (bands at 20 k-points) to 17 s (bands at 139 k-points) on 4 vCPUs (Intel Xeon), summing to 33 s.", "s-dftd3, D3 dispersion energies at several volumes (12 atoms): 1 s on 4 vCPUs (AMD EPYC).", "Together these used 6.1 vCPU-minutes."]}}